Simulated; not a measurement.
{"formula": "Ba3Sr3Sb4As2", "space_group": "P-62m", "property": "piezoelectric response", "method": {"name": "r²SCAN+rVV10, from the Berry phases and stresses of strained cells, the Born charges and the vibrations at Γ, at 0 K, with the response to a field in r²SCAN", "program": "dft", "known_error": "In our tests of r²SCAN on three crystals like wurtzite, d₃₃ was 2 to 20% from the measured one, and a soft crystal's coefficients, or those whose electrons' and atoms' parts largely cancel, can be much further off."}, "notes": ["The coefficients are the independent ones of one domain, in Voigt's notation, with x along a and y in the plane of a and b. e is for a held strain, and d for a free crystal. Both change sign in the inverted crystal.", "The remaining notes are on the crystal's structure and ground state.", "With spin–orbit coupling a gap in r²SCAN+rVV10 is usually too narrow, so it needn't be nearer the real one than the gap without."], "caution": "Some of these results are doubtful; see the notes after them.", "structure": {"cell": {"a": 8.854, "c": 6.619}, "sites": [["Ba", "3f", 0.298, 0, 0], ["Sr", "3g", 0.6628, 0, 0.5], ["Sb", "4h", "1/3", "2/3", 0.2247], ["As", "2e", 0, 0, 0.3119]], "relaxed_in": "r²SCAN+rVV10", "starting_structure": "a calculated one from the Open Quantum Materials Database"}, "values": {"largest_longitudinal_e_C_per_m2": 0.08, "largest_longitudinal_d_pC_per_N": 2.7, "largest_shear_d_pC_per_N": 5.3, "size_of_hydrostatic_d_pC_per_N": 0.0, "largest_longitudinal_g_mV_m_per_N": 30.0, "largest_thickness_coupling_k2_percent": 0.1, "largest_shear_thickness_coupling_k2_percent": 0.5, "largest_clamped_film_e31f_C_per_m2": 0.12, "largest_harvesting_figure_GPa": 0.17, "e_C_per_m2": {"e11": -0.08}, "d_pC_per_N": {"d11": -2.7}, "elastic_constants_GPa": {"C11": 59.5, "C12": 28.3, "C13": 21.6, "C33": 58.6, "C44": 23.1}}, "ground_state": {"method": "r²SCAN+rVV10", "program": "dft", "energy_above_hull_meV_per_atom": 30, "magnetic_order": "none"}, "notes_on_the_results": {"notes": ["The longitudinal e is largest in size along a, at −0.08 C/m². Of that, 0.00 comes from the electrons with the atoms held, and −0.08 from the atoms' shifts, to which the vibration at 125 cm⁻¹ (48% Ba and 41% Sb, by kinetic energy) gives −0.08.", "A plate's most nearly longitudinal thickness vibration has a coupling k² of up to 0.1%, with the plate's normal along a. Along it, the static permittivity with the cell held is 9.9, and the stiffness against stretching is 60 GPa. A shear thickness vibration's k² is up to 0.5%, with the normal along the lattice's [1 −1 0]. Its motion is along (x, y, z) = (0.50, 0.87, 0.00), with an e of 0.08 C/m² in size and a stiffness at zero field of 15.6 GPa. The static permittivity along that normal is 9.9.", "In a film that its substrate holds in the plane, the transverse coefficient e₃₁,f, which is the charge on its faces for a stretch in the plane, is up to 0.12 C/m² in size, with the film's normal along a. With that normal, e₃₁,f is +0.12 C/m² for a stretch along (x, y, z) = (0.00, 1.00, 0.00), against +0.03 for one across that. Of the +0.12, 0.00 comes from the electrons with the atoms held, and +0.12 from the atoms' shifts, to which the vibration at 125 cm⁻¹ (48% Ba and 41% Sb, by kinetic energy) gives +0.12. The harvesting figure e₃₁,f²/ε is up to 0.17 GPa, with the normal along a, where the film's relative permittivity is 10.0.", "In size, the largest longitudinal d is 2.7 pC/N, along a. The largest voltage coefficient g of a plate with electrodes on its faces, which is d over the free crystal's permittivity, both along its normal, is 30.0 mV m/N, along a. The largest shear coefficient of any cut is 5.3 pC/N in size, with the field along the lattice's [1 −1 0], and the shear in a plane that contains the field. The crystal isn't polar, so an equal pressure on all sides gives no polarisation.", "No total e here reaches 0.1 C/m², and two programs' values can differ by 0.02 C/m², so e and the figures that follow from it are rough.", "A run warned that its k-mesh is coarse for the Berry phase, since the states at two neighbouring points overlap by only 0.69. So e and the figures that follow from it may be off, by an amount that we haven't tested.", "Spin–orbit coupling more than halves the gap in r²SCAN+rVV10, so these values, which leave it out, may be far off.", "The remaining notes are on the crystal's structure and ground state.", "In r²SCAN+rVV10, a gap as narrow as this crystal's is often half the real one, or less."]}, "run_times": {"this_property": ["r²SCAN+rVV10 finite-difference Γ-point phonons with their ground state (12 atoms, 80 k-points): 78 s on 16 vCPUs (Intel Xeon).", "r²SCAN DFPT permittivity and Born charges with their ground state (12 atoms, 80 k-points, 112-point k-mesh for the density and further k-points of its own for the field's response): 1.9 min on 16 vCPUs (AMD EPYC).", "r²SCAN+rVV10 single point with Berry-phase polarisation, 3 runs (12 atoms, 175 k-points): 14 to 16 s each on 4 vCPUs (AMD EPYC), summing to 45 s.", "r²SCAN+rVV10 single point with Berry-phase polarisation, 2 runs (12 atoms, 175 k-points): 14 to 37 s each on 16 vCPUs.", "Together these used 67 vCPU-minutes."]}}